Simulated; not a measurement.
{"formula": "BaAgNbS4", "space_group": "P2_1/m", "property": "orbital make-up of the electronic states", "method": {"name": "r²SCAN+rVV10, with Löwdin's projections of the states", "program": "our DFT code", "known_error": "In our tests on 61 crystals, our DFT code and VASP agreed within 0.05 eV on a centre and 1 point on a share nine times in ten, but another choice of orbitals often changes a share by 10 to 60% of itself, and typically moves a centre by 0.1 eV, or by 0.3 for an early metal's d and 0.7 for a metal's p."}, "notes": ["Our DFT code projects the states on free atoms' orbitals, made orthogonal by Löwdin's method, and our own script averages over energy, so counts and shares are approximate.", "A shell's centre is the mean energy of the middle 80% of its filled states, over all its element's atoms, and its marks are the means around their 10% and 90% points. Its count includes its share of the bonds, so a formally empty shell has one too.", "Energies are from the valence-band top, and states are counted down to −12 eV, or −17 for Ba 5p, Nb 4d and S 3p. A shell may have gaps between its marks, so its centre is a mean and needn't be a level. Weight in a distant band can pull a mark far out, and the centre too.", "The shares of the highest filled and the lowest empty state are means over any states that are degenerate with them. Those within 0.3 eV can differ, since a flatter band nearby can outweigh that state.", "The rest of the states lies in shells that aren't named, such as most elements' outer s, or in no orbital, as between the atoms. Most metals' empty p shells aren't projected on, so their neighbours' counts and shares take in part of that weight.", "The empty d shell of Ba is projected on for the shares, and not for the counts.", "The d shell of Ba is wide enough to take in part of the neighbours' states, so its weight in the filled states can be too high.", "These states are calculated without spin–orbit coupling, which would split Ba 5p.", "The remaining notes are on the crystal's structure and ground state.", "r²SCAN+rVV10 puts Cu's and Ag's filled d levels too high, so such a compound's gap is typically 0.6 to 1.1 eV too narrow, and can close."], "structure": {"cell": {"a": 6.093, "b": 7.125, "c": 8.524, "beta": 104.82}, "sites": [["Ag", "2e", 0.2096, 0.25, 0.3714], ["Ba", "2e", 0.2546, 0.25, 0.9194], ["Nb", "2e", 0.6991, 0.25, 0.3147], ["S", "2e", 0.8575, 0.25, 0.0959], ["S", "2e", 0.9565, 0.25, 0.5602], ["S", "4f", 0.4621, -0.0022, 0.2716]], "relaxed_in": "r²SCAN+rVV10", "starting_structure": "a calculated one from the Alexandria database"}, "values": {"filled_shells": {"Ag 4d": {"electrons_per_atom": 9.8, "centre_eV": -3.12, "lower_mark_eV": -4.1, "upper_mark_eV": -1.3}, "Ba 5p": {"electrons_per_atom": 6.0, "centre_eV": -12.6, "lower_mark_eV": -13.2, "upper_mark_eV": -11.6}, "Nb 4d": {"electrons_per_atom": 3.9, "centre_eV": null, "lower_mark_eV": null, "upper_mark_eV": -1.7}, "S 3p": {"electrons_per_atom": 4.8, "centre_eV": -2.24, "lower_mark_eV": -3.9, "upper_mark_eV": -0.5}}, "shares_within_0.3_eV_of_the_valence_band_top_percent": {"S 3p": 75, "Ag 4d": 17, "Nb 4d": 2, "Ba 5d": 2, "the rest": 3}, "shares_within_0.3_eV_of_the_conduction_band_bottom_percent": {"Nb 4d": 57, "S 3p": 23, "Ba 5d": 9, "Ag 4d": 1, "the rest": 10}, "shares_of_the_highest_filled_state_percent": {"S 3p": 77, "Ag 4d": 18, "Ba 5d": 2, "Nb 4d": 1, "the rest": 2}, "shares_of_the_lowest_empty_state_percent": {"Nb 4d": 64, "S 3p": 12, "Ba 5d": 11, "Ag 4d": 4, "the rest": 8}}, "ground_state": {"method": "r²SCAN+rVV10", "program": "our DFT code", "energy_above_hull_meV_per_atom": 64, "magnetic_order": "none"}, "notes_on_the_results": {"notes": ["Part of Nb 4d lies far down, among the s bands, which pull its lower mark down to −8.8 eV, and can pull its centre too, which comes out at −3.18 eV, so neither is given as a value.", "The highest energy at which Ba 5p holds most of the states is −12.43 eV, with no empty range between that and the next filled states."]}, "run_times": {"this_property": ["Our DFT code, r²SCAN+rVV10 single point with density of states, 2 runs (14 atoms, 60 k-points, 560-point k-mesh for the density of states): 35 to 56 s each on 16 vCPUs (AMD EPYC).", "Of these, the runs added for the analysis of the shells (methods run: r²SCAN+rVV10) used 9.3 vCPU-minutes.", "Of these, the runs added for the analysis of the band edges (methods run: r²SCAN+rVV10) used 15 vCPU-minutes.", "A calculation may also rest on runs that weren't added for it."]}}